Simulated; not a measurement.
{"formula": "Rb3SbSe3", "space_group": "P2_13", "property": "orbital make-up of the electronic states", "method": {"name": "r²SCAN+rVV10, with Löwdin's projections of the states", "program": "our DFT code", "known_error": "In our tests on 61 crystals, our DFT code and VASP agreed within 0.05 eV on a centre and 1 point on a share nine times in ten, but another choice of orbitals often changes a share by 10 to 60% of itself, and typically moves a centre by 0.1 eV, or by 0.3 for an early metal's d and 0.7 for a metal's p."}, "notes": ["Our DFT code projects the states on free atoms' orbitals, made orthogonal by Löwdin's method, and our own script averages over energy, so counts and shares are approximate.", "A shell's centre is the mean energy of the middle 80% of its filled states, over all its element's atoms, and its marks are the means around their 10% and 90% points. Its count includes its share of the bonds, so a formally empty shell has one too.", "Energies are from the valence-band top, and states are counted down to −17 eV. A shell may have gaps between its marks, so its centre is a mean and needn't be a level. Weight in a distant band can pull a mark far out, and the centre too.", "The shares of the highest filled and the lowest empty state are means over any states that are degenerate with them. Those within 0.3 eV can differ, since a flatter band nearby can outweigh that state.", "The rest of the states lies in shells that aren't named, such as most elements' outer s, or in no orbital, as between the atoms. Most metals' empty p shells aren't projected on, so their neighbours' counts and shares take in part of that weight.", "These states are calculated without spin–orbit coupling, which would split Rb 4p, Sb 5p and Se 4p.", "The remaining notes are on the crystal's structure and ground state.", "The gap in r²SCAN+rVV10 is typically 20 to 30% too narrow, by our tests."], "values": {"filled_shells": {"Rb 4p": {"electrons_per_atom": 6.0, "centre_eV": -10.39, "lower_mark_eV": -10.8, "upper_mark_eV": -10.1}, "Sb 5s": {"electrons_per_atom": 1.7, "centre_eV": -8.32, "lower_mark_eV": -12.6, "upper_mark_eV": -3.1}, "Sb 5p": {"electrons_per_atom": 2.7, "centre_eV": null, "lower_mark_eV": null, "upper_mark_eV": -1.0}, "Se 4p": {"electrons_per_atom": 5.0, "centre_eV": -1.08, "lower_mark_eV": -3.3, "upper_mark_eV": -0.2}}, "shares_within_0.3_eV_of_the_valence_band_top_percent": {"Se 4p": 78, "Sb 5p": 11, "Sb 5s": 7, "the rest": 5}, "shares_within_0.3_eV_of_the_conduction_band_bottom_percent": {"Sb 5p": 36, "Se 4p": 32, "Sb 5s": 6, "the rest": 25}, "shares_of_the_highest_filled_state_percent": {"Se 4p": 77, "Sb 5p": 13, "Sb 5s": 6, "the rest": 4}, "shares_of_the_lowest_empty_state_percent": {"Sb 5p": 36, "Se 4p": 28, "Sb 5s": 5, "the rest": 32}}, "structure": {"cell": {"a": 10.095}, "sites": [["Rb", "4a", 0.0733, 0.0733, 0.0733], ["Rb", "4a", 0.3126, 0.3126, 0.3126], ["Rb", "4a", 0.8196, 0.8196, 0.8196], ["Sb", "4a", 0.5293, 0.5293, 0.5293], ["Se", "12b", 0.0036, 0.2135, 0.3965]], "relaxed_in": "r²SCAN+rVV10", "starting_structure": "a measured one from the Crystallography Open Database"}, "ground_state": {"method": "r²SCAN+rVV10", "program": "our DFT code", "energy_above_hull_meV_per_atom": 0, "magnetic_order": "none"}, "notes_on_the_results": {"notes": ["Part of Sb 5p lies far down, among the s bands, which pull its lower mark down to −9.4 eV, and can pull its centre too, which comes out at −2.96 eV, so neither is given as a value.", "The highest energy at which Rb 4p holds most of the states is −10.00 eV, and the next band begins 2.35 eV above that."]}, "run_times": {"this_property": ["Our DFT code, r²SCAN+rVV10 single point with density of states (28 atoms, 3×3×3 k-mesh, 6×6×6 k-mesh for the density of states): 2.5 min on 16 vCPUs (AMD EPYC)."]}}